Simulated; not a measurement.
{"formula": "Ti5VNi4", "space_group": "Pmma", "property": "magnetic moments under pressure", "method": {"name": "r²SCAN, from cells of slightly less and more volume with the shape and atoms relaxed, at 0 K", "program": "dft", "known_error": "In our tests of r²SCAN on three strongly magnetic metals, the net moment's fall with pressure was within 12% of the measured one in two of them, but three times too small in YFe₂, and in 29 crystals whose d ln m/d ln V was 1 or more, another meta-GGA found no magnetic order in half, and typically differed by a factor of two in the rest."}, "notes": ["The remaining notes are on the crystal's structure and ground state.", "r²SCAN can give a metal moments that are too large, or that the real one lacks, and can choose the wrong order."], "caution": "Some of these results are doubtful; see the notes after them.", "values": {"log_moment_slope_with_log_volume": 1.99, "hydrostatic_bulk_modulus_GPa": 152}, "structure": {"cell": {"a": 4.241, "b": 14.123, "c": 4.589}, "sites": [["Ti", "2e", 0.25, 0, 0.2154], ["Ti", "4k", 0.25, 0.1914, 0.2193], ["Ti", "4k", 0.25, 0.3876, 0.2273], ["V", "2f", 0.25, 0.5, 0.7245], ["Ni", "4k", 0.25, 0.0961, 0.6812], ["Ni", "4k", 0.25, 0.2882, 0.684]], "relaxed_in": "r²SCAN", "starting_structure": "a calculated one from the Alexandria database"}, "ground_state": {"method": "r²SCAN", "program": "dft", "energy_above_hull_meV_per_atom": 32, "magnetic_order": "antiferromagnetic"}, "notes_on_the_results": {"notes": ["With 2% less and more volume (steps of 0.02 in ln V), and the shape and atoms relaxed, in the same magnetic order, the pressure changes by +3.18 and −2.92 GPa, which is a bulk modulus of 152 GPa. Each 1% of volume changes a by 0.28%, b by 0.41% and c by 0.31%.", "The integral of the spin density's size, which is 0.34 μB per atom, changes by −4.03% when squeezed and by +3.93% when stretched, so d ln m/d ln V is 1.99.", "In this method a strain lowers the structure's energy, so it is mechanically unstable, and these results are for it with its symmetry kept.", "The remaining notes are on the crystal's structure and ground state.", "The crystal's relaxation began in space group P4/mmm with 10 atoms in the primitive cell, and didn't keep that symmetry.", "The pattern of the opposed spins is in doubt, since the order that was lowest in rougher runs seems to lack a change of structure by which the ground state gained."]}, "run_times": {"this_property": ["r²SCAN relaxation in a fixed cell, 8 runs (40 atoms, 180 k-points, spin-polarised): from 98 s (2 steps) to 9.1 min (5 steps) on 16 vCPUs, summing to 39 min."]}}